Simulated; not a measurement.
{"formula": "C17H18O2", "space_group": "P2_1", "property": "band gap under pressure", "method": {"name": "r²SCAN+rVV10, from cells of slightly less and more volume with the shape and atoms relaxed, at 0 K", "program": "dft", "known_error": "In our tests of r²SCAN on nine mostly stiff crystals without moments, the gap's dE/d ln V was on average 1.0 eV from the measured one and its dE/dP 7 meV per GPa, though a soft crystal's error per GPa can be many times that."}, "notes": ["Its molecules, chains or layers are only weakly bound to one another, so the modulus, and any slope per GPa, is rough.", "The remaining notes are on the crystal's structure and ground state.", "In a crystal of molecules, the gap in r²SCAN+rVV10 was typically 35 to 45% narrower than by G₀W₀ in our tests."], "caution": "Some of these results are doubtful; see the notes after them.", "values": {"gap_slope_with_pressure_meV_per_GPa": -47.8, "gap_slope_with_log_volume_eV": 0.58, "least_direct_gap_slope_with_log_volume_eV": 0.51, "hydrostatic_bulk_modulus_GPa": 12.1}, "structure": {"cell": {"a": 6.34, "b": 10.14, "c": 10.609, "beta": 103.83}, "sites": [["C", "2a", -0.0049, 0, 0.1301], ["C", "2a", 0.0034, 0.0309, 0.2657], ["C", "2a", 0.1656, 0.1018, 0.3392], ["C", "2a", 0.1775, 0.0531, 0.0758], ["C", "2a", 0.2274, 0.671, 0.3012], ["C", "2a", 0.2589, 0.9475, 0.6281], ["C", "2a", 0.2897, 0.6897, 0.4348], ["C", "2a", 0.281, 0.178, 0.1436], ["C", "2a", 0.3544, 0.7205, 0.2219], ["C", "2a", 0.3559, 0.8235, 0.6925], ["C", "2a", 0.3505, 0.1547, 0.2904], ["C", "2a", 0.3946, 0.3085, 0.5893], ["C", "2a", 0.4248, 0.8474, 0.8398], ["C", "2a", 0.4521, 0.2798, 0.3631], ["C", "2a", 0.4552, 0.2886, 0.723], ["C", "2a", 0.4786, 0.7596, 0.4914], ["C", "2a", 0.4711, 0.2238, 0.0905], ["H", "2a", 0.127, 0.4928, 0.6946], ["H", "2a", 0.0797, 0.6167, 0.2603], ["H", "2a", 0.1163, 0.0681, 0.9714], ["H", "2a", 0.1585, 0.2569, 0.1266], ["H", "2a", 0.1639, 0.1209, 0.4396], ["H", "2a", 0.188, 0.6485, 0.4937], ["H", "2a", 0.2293, 0.7478, 0.6744], ["H", "2a", 0.2462, 0.3617, 0.5456], ["H", "2a", 0.2811, 0.8753, 0.8738], ["H", "2a", 0.3057, 0.7051, 0.1177], ["H", "2a", 0.3015, 0.9752, 0.0883], ["H", "2a", 0.3282, 0.3578, 0.3437], ["H", "2a", 0.378, 1.0235, 0.6145], ["H", "2a", 0.3542, 0.3267, 0.7843], ["H", "2a", 0.4088, 0.6441, 0.8983], ["H", "2a", 0.4133, 0.2441, -0.0131], ["H", "2a", 0.4597, 0.4294, 0.1385], ["H", "2a", 0.478, 0.078, 0.3089], ["O", "2a", 0.0654, 0.969, 0.5946], ["O", "2a", 0.152, 0.4334, 0.936]], "relaxed_in": "r²SCAN+rVV10", "starting_structure": "a measured one from the Crystallography Open Database"}, "ground_state": {"method": "r²SCAN+rVV10", "program": "dft", "energy_above_hull_meV_per_atom": 165, "band_gap_eV": 3.24, "magnetic_order": "none"}, "notes_on_the_results": {"notes": ["With 2% less and more volume (steps of 0.02 in ln V), and the shape and atoms relaxed, the pressure changes by +0.26 and −0.22 GPa, which is a bulk modulus of 12.1 GPa. Each 1% of volume changes a by −0.04%, b by 0.72% and c by 0.30%, and the angles too.", "The r²SCAN+rVV10 gap changes by −12 meV when squeezed and by +11 meV when stretched, so dE/d ln V is 0.58 eV and dE/dP is −47.8 meV per GPa.", "The least direct gap changes by −11 meV when squeezed and by +10 meV when stretched, so its dE/d ln V is 0.51 eV and its dE/dP is −42.4 meV per GPa.", "A slope of under 1 eV in the volume is within the method's error, so even its sign is unsure.", "The remaining notes are on the crystal's structure and ground state.", "Its volume ends 6% smaller and its cell's b ends 8% shorter than in the measured structure from which it began. The calculation leaves out thermal and zero-point expansion."]}, "run_times": {"this_property": ["r²SCAN+rVV10 relaxation in a fixed cell, 9 runs (74 atoms, 60 k-points): from 57 s (1 step) to 4.8 min (12 steps) on 16 vCPUs (Intel Xeon), summing to 25 min.", "r²SCAN+rVV10 single point with band energies, 3 runs (74 atoms, bands at 59 k-points): from 49 s (16 k-points) to 69 s (20 k-points) on 16 vCPUs (Intel Xeon), summing to 2.9 min.", "Together these used 7.5 vCPU-hours."]}}